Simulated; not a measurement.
{"material": "amorphous SiO₂/largely crystalline HfO₂ with an oxide layer of 75% C and 25% La", "family": "dipole layers between amorphous silica and largely crystalline hafnia", "design": {"dopant": "La", "codopant": "C", "share": 75}, "added_cations_1e14_per_cm2": {"C": 5.44, "La": 1.81}, "method": "Learned potentials made this structure. NEP89 quenched the two films, and PET-MAD relaxed them, and then, with every mass set to 25 u, melted the middle of the stack at 5000 K, held it at 3200 K for 4.5 ps, cooled it to 1400 K in 9 ps and then to 100 K, and relaxed it. r²SCAN at 500 eV (PAW, Γ point, dipole correction) then relaxed it for up to 12 steps, towards 0.12 eV/Å. Atoms tagged 0 stayed where the potentials put them, and those tagged 2 moved as one body. The undoped stacks' and crystalline oxides' values were calculated beforehand in the DFT code, with the same PAW files. A threshold shift is the vacuum step of a blank, which is the same stack with a layer of HfO₂, less this stack's. In trials with C alone, no chain of bonds joined the silica to the hafnia in 12 of 16 cells. The shift of such a cell is that of two separate faces with the oxide between them, and not of a bonded gate stack. About half of the carbon was free CO₂.", "check_against_measurements": "This method missed its check: for six elements, differences between mean shifts were 0.32 V off, where 0.25 was allowed and predicting no change gives 0.44. That supports a large change's direction, and not its size. The other quantities are unchecked.", "limits": "There is no silicon channel, gate metal or fixed charge, and the layer was put at the interface by hand. The potentials have no explicit long-range electrostatics. PET-MAD's energies favour large dipoles more than r²SCAN's do, so it probably exaggerates differences between layers. The slab's free faces can set its gap. The melt's height is fixed by an assumed volume for each oxide, which the added thickness mostly repeats.", "note": "This is one small glass. Its step scatters from glass to glass by 0.6 to 1.2 V, depending on the layer, so only the mean of many is a prediction. A state's shares are as the DFT code divides it among the atoms, and another division would give other shares.", "zero_of_the_shifts": "The blank only adds HfO₂ to HfO₂, which should shift nothing, yet its vacuum step lies 0.26 ± 0.05 V from that of the stack with no layer, for an unknown cause. So the zero of these shifts is unsure by about that much, and those from the blank were mostly more negative than the measured ones.", "r2SCAN": {"vacuum_step_hafnia_less_silica_eV": -0.613, "slab_gap_eV": 4.313, "highest_filled_state_shares": {"O": 0.95, "Si": 0.0, "Hf": 0.04, "C": 0.0, "La": 0.0}, "lowest_empty_state_shares": {"O": 0.43, "Si": 0.04, "Hf": 0.16, "C": 0.37, "La": 0.01}, "threshold_shift_V": -0.805, "largest_force_left_eV_per_angstrom": 0.575, "dopants": {"C": {"effective_coordination_number": 2.42, "oxygen_bond_angstrom": 1.219, "share_of_its_oxygens_on_Si": 0.2, "share_of_its_oxygens_on_Hf": 0.27}, "La": {"effective_coordination_number": 6.05, "oxygen_bond_angstrom": 2.442, "share_of_its_oxygens_on_Si": 0.23, "share_of_its_oxygens_on_Hf": 0.54}}, "Si_O_Si_bridges": 45, "oxygens_on_one_Si": 6, "O_O_bonds": 0}, "structure_from_the_learned_potentials": {"cell_angstrom": [10.5, 10.5, 30.0], "elements": "O O O O O O Si O O O O O Si Si O O Si O O Si O O Si Si O O O Si O Si Si O O O O O Si O O O Si O O Si Si Si O Si Si Si Si Si O O Si Si O O O O O Si O O Si O O O O O O O Hf O Hf Hf O Hf Hf Hf O Hf O O O O O O O Hf Hf O Hf Hf O O O O Hf O O O Hf O O O O Hf O O O O O Hf O O O Hf Hf Hf O Hf O O O Hf Hf O O O O O O O O O O Hf Hf O O O Hf O O C C C O La O O O O O C O O O O C O O La O O C", "tags": "11011101000011110100001111110101011001101010001011111001111110011000000121112121222212212121211121221121211211122111211112222122112212222121112211111111111111111111111", "positions_angstrom": [[10.458, 5.786, 11.718], [3.432, 8.657, 15.455], [5.738, 10.232, 6.243], [6.959, 7.435, 13.317], [1.457, 3.961, 10.715], [4.695, 2.164, 9.976], [6.43, 6.566, 7.471], [2.476, 6.162, 11.547], [1.25, 0.537, 7.356], [0.655, 1.933, 5.236], [3.642, 8.702, 6.681], [6.142, 5.999, 8.993], [5.048, 2.726, 11.463], [4.82, 6.328, 9.858], [10.053, 1.348, 9.041], [8.456, 1.675, 11.875], [0.728, 7.141, 7.872], [2.202, 1.728, 9.436], [9.621, 7.134, 5.325], [8.644, 1.46, 8.21], [10.139, 5.967, 7.63], [3.02, 0.403, 5.563], [2.896, 4.653, 11.055], [2.398, 9.841, 14.81], [5.638, 10.067, 17.483], [9.137, 3.894, 10.646], [9.216, 8.672, 13.186], [0.002, 4.16, 11.474], [0.461, 9.756, 5.13], [5.509, 7.729, 12.674], [0.999, 1.764, 8.393], [3.931, 4.969, 9.844], [2.16, 6.698, 7.22], [0.949, 7.134, 9.498], [6.53, 3.379, 11.359], [4.944, 6.432, 6.757], [1.363, 0.512, 5.74], [7.699, 2.272, 9.266], [0.135, 0.278, 12.307], [7.773, 0.113, 7.984], [3.652, 1.009, 9.548], [8.379, 9.39, 5.814], [9.508, 1.234, 14.43], [7.14, 9.61, 6.871], [4.124, 10.233, 6.62], [3.674, 7.267, 7.392], [5.044, 1.439, 12.465], [10.28, 2.947, 6.22], [1.048, 6.851, 11.094], [0.187, 9.249, 12.827], [4.249, 0.038, 12.309], [7.951, 2.786, 10.786], [0.011, 3.044, 12.676], [0.056, 8.493, 7.277], [9.87, 8.713, 5.824], [8.225, 7.922, 14.218], [3.154, 10.435, 13.511], [5.434, 7.775, 15.784], [3.848, 3.721, 12.004], [0.946, 8.29, 11.801], [1.888, 0.201, 16.028], [9.252, 5.818, 6.273], [8.962, 2.128, 6.758], [5.227, 6.862, 11.352], [9.759, 1.571, 12.883], [9.746, 4.379, 5.629], [3.961, 7.389, 8.987], [6.796, 8.162, 7.534], [7.65, 5.815, 6.679], [4.055, 0.388, 8.114], [0.745, 3.134, 7.536], [3.6, 10.462, 10.811], [5.194, 6.688, 23.339], [6.737, 7.364, 18.972], [5.126, 0.742, 19.027], [8.78, 5.561, 19.431], [5.194, 2.804, 24.813], [7.102, 8.3, 20.794], [3.444, 4.1, 24.443], [8.488, 0.491, 19.593], [1.694, 2.804, 24.815], [6.945, 9.351, 24.44], [10.444, 0.321, 23.054], [6.944, 2.85, 22.858], [10.092, 4.151, 18.879], [5.197, 8.056, 24.811], [5.194, 10.496, 24.865], [10.401, 1.358, 19.371], [3.442, 2.849, 22.858], [3.3, 8.098, 20.736], [3.444, 9.35, 24.44], [6.949, 4.65, 19.211], [6.942, 4.1, 24.443], [10.442, 3.011, 20.631], [3.716, 9.74, 19.642], [1.708, 4.092, 20.443], [3.444, 0.322, 23.051], [3.537, 6.78, 19.163], [8.692, 6.686, 23.341], [10.448, 8.101, 22.854], [8.889, 9.395, 20.771], [8.74, 4.208, 20.983], [10.444, 9.348, 24.442], [1.683, 1.698, 21.27], [3.445, 5.573, 23.054], [8.995, 6.622, 14.897], [5.179, 1.78, 21.09], [1.694, 6.686, 23.338], [8.435, 6.57, 17.09], [6.996, 1.851, 19.166], [8.426, 9.824, 17.888], [8.695, 8.055, 24.812], [8.694, 10.497, 24.87], [6.91, 3.164, 20.741], [4.004, 4.075, 18.863], [3.228, 1.658, 19.26], [10.445, 2.848, 22.861], [5.252, 5.751, 19.523], [0.094, 8.201, 20.587], [3.423, 3.037, 20.746], [8.603, 1.723, 21.24], [5.195, 1.437, 23.34], [3.445, 8.099, 22.856], [1.694, 5.246, 24.866], [5.194, 5.246, 24.867], [6.928, 8.664, 17.275], [1.694, 1.436, 23.342], [8.696, 2.806, 24.815], [6.522, 10.016, 20.057], [5.127, 4.402, 21.03], [8.69, 5.246, 24.869], [6.943, 5.572, 23.053], [1.692, 6.916, 21.19], [6.948, 8.101, 22.855], [1.694, 8.055, 24.81], [6.947, 0.324, 23.052], [1.695, 10.496, 24.868], [1.78, 0.259, 19.741], [10.443, 4.1, 24.444], [8.94, 8.634, 10.108], [5.243, 7.178, 21.142], [8.622, 6.878, 21.107], [8.696, 1.438, 23.344], [10.442, 5.572, 23.055], [4.357, 7.383, 13.868], [8.568, 2.95, 16.4], [9.345, 6.397, 16.201], [5.511, 5.049, 15.992], [10.373, 6.784, 19.181], [1.599, 5.391, 18.443], [6.744, 9.342, 10.293], [5.473, 5.472, 17.077], [5.279, 9.308, 12.51], [8.989, 2.077, 17.042], [3.015, 3.741, 16.915], [4.448, 7.954, 15.061], [7.926, 8.912, 15.455], [8.138, 3.838, 15.812], [1.696, 9.43, 21.214], [0.636, 9.334, 18.914], [7.845, 8.998, 10.195], [5.543, 4.658, 14.913], [0.991, 9.15, 14.272], [10.084, 10.387, 16.222], [0.004, 6.021, 16.411], [4.796, 2.468, 17.489], [3.927, 3.357, 17.671]]}, "structure_after_r2SCAN": {"cell_angstrom": [10.5, 10.5, 30.0], "elements": "O O O O O O Si O O O O O Si Si O O Si O O Si O O Si Si O O O Si O Si Si O O O O O Si O O O Si O O Si Si Si O Si Si Si Si Si O O Si Si O O O O O Si O O Si O O O O O O O Hf O Hf Hf O Hf Hf Hf O Hf O O O O O O O Hf Hf O Hf Hf O O O O Hf O O O Hf O O O O Hf O O O O O Hf O O O Hf Hf Hf O Hf O O O Hf Hf O O O O O O O O O O Hf Hf O O O Hf O O C C C O La O O O O O C O O O O C O O La O O C", "tags": "11011101000011110100001111110101011001101010001011111001111110011000000121112121222212212121211121221121211211122111211112222122112212222121112211111111111111111111111", "positions_angstrom": [[10.393, 5.904, 11.625], [3.066, 8.579, 15.226], [5.738, 10.232, 6.243], [6.894, 7.488, 13.184], [1.35, 4.103, 10.496], [4.69, 2.193, 9.904], [6.43, 6.566, 7.471], [2.431, 6.189, 11.515], [1.25, 0.537, 7.356], [0.655, 1.933, 5.236], [3.642, 8.702, 6.681], [6.142, 5.999, 8.993], [4.986, 2.793, 11.388], [4.804, 6.313, 9.835], [10.046, 1.357, 9.041], [8.384, 1.801, 11.663], [0.728, 7.141, 7.872], [2.195, 1.756, 9.43], [9.621, 7.134, 5.325], [8.644, 1.46, 8.21], [10.139, 5.967, 7.63], [3.02, 0.403, 5.563], [2.804, 4.693, 10.95], [2.283, 9.988, 14.709], [5.307, 10.75, 16.768], [9.014, 4.077, 10.497], [9.072, 8.924, 12.886], [-0.09, 4.303, 11.29], [0.461, 9.756, 5.13], [5.436, 7.778, 12.595], [0.999, 1.764, 8.393], [3.882, 4.983, 9.77], [2.16, 6.698, 7.22], [0.972, 7.205, 9.475], [6.436, 3.512, 11.234], [4.944, 6.432, 6.757], [1.363, 0.512, 5.74], [7.657, 2.362, 9.137], [0.104, 0.423, 12.022], [7.773, 0.113, 7.984], [3.643, 1.036, 9.523], [8.379, 9.39, 5.814], [9.437, 1.381, 14.141], [7.14, 9.61, 6.871], [4.124, 10.233, 6.62], [3.674, 7.267, 7.392], [5.042, 1.509, 12.391], [10.28, 2.947, 6.22], [1.034, 6.939, 11.071], [0.097, 9.433, 12.653], [4.233, 0.114, 12.269], [7.854, 2.942, 10.638], [-0.037, 3.159, 12.444], [0.056, 8.493, 7.277], [9.87, 8.713, 5.824], [8.167, 8.118, 13.97], [3.127, 10.528, 13.447], [5.215, 8.198, 15.601], [3.708, 3.705, 11.884], [0.944, 8.378, 11.782], [1.897, 0.399, 15.927], [9.252, 5.818, 6.273], [8.962, 2.128, 6.758], [5.156, 6.856, 11.318], [9.713, 1.698, 12.614], [9.746, 4.379, 5.629], [3.961, 7.389, 8.987], [6.796, 8.162, 7.534], [7.65, 5.815, 6.679], [4.055, 0.388, 8.114], [0.745, 3.134, 7.536], [3.584, 10.5, 10.779], [4.955, 7.242, 22.73], [6.554, 7.84, 18.356], [4.858, 1.33, 18.376], [8.594, 6.044, 18.756], [4.955, 3.358, 24.204], [6.892, 8.805, 20.191], [3.205, 4.654, 23.834], [8.241, 1.057, 19.046], [1.455, 3.359, 24.206], [6.706, 9.906, 23.831], [10.205, 0.876, 22.445], [6.705, 3.405, 22.249], [9.97, 4.665, 18.335], [4.958, 8.611, 24.202], [4.955, 11.051, 24.256], [10.155, 1.889, 18.76], [3.203, 3.404, 22.249], [3.073, 8.652, 20.125], [3.205, 9.905, 23.831], [6.711, 5.186, 18.643], [6.703, 4.655, 23.834], [10.235, 3.548, 20.042], [3.475, 10.301, 19.038], [1.514, 4.644, 19.937], [3.205, 0.877, 22.442], [3.373, 7.367, 18.542], [8.453, 7.241, 22.732], [10.209, 8.655, 22.245], [8.626, 9.946, 20.199], [8.52, 4.732, 20.367], [10.206, 9.902, 23.833], [1.449, 2.217, 20.653], [3.206, 6.127, 22.444], [9.083, 6.86, 14.48], [4.94, 2.297, 20.484], [1.455, 7.241, 22.729], [8.452, 6.349, 16.574], [6.741, 2.387, 18.599], [8.168, 10.454, 17.341], [8.456, 8.61, 24.202], [8.455, 11.052, 24.261], [6.685, 3.72, 20.15], [3.809, 4.649, 18.248], [2.976, 2.234, 18.643], [10.206, 3.402, 22.252], [5.047, 6.283, 18.963], [-0.167, 8.732, 19.987], [3.208, 3.584, 20.156], [8.37, 2.28, 20.654], [4.956, 1.992, 22.731], [3.206, 8.654, 22.247], [1.455, 5.8, 24.257], [4.955, 5.801, 24.258], [6.592, 9.342, 16.876], [1.455, 1.991, 22.733], [8.456, 3.36, 24.206], [6.273, 10.43, 19.23], [4.89, 4.944, 20.462], [8.452, 5.8, 24.26], [6.704, 6.127, 22.444], [1.463, 7.466, 20.546], [6.709, 8.655, 22.246], [1.455, 8.609, 24.2], [6.708, 0.879, 22.443], [1.456, 11.05, 24.259], [1.561, 0.802, 19.121], [10.204, 4.655, 23.835], [9.055, 8.537, 9.854], [5.021, 7.726, 20.545], [8.398, 7.418, 20.483], [8.457, 1.992, 22.734], [10.203, 6.127, 22.446], [4.257, 7.413, 13.754], [8.472, 3.334, 15.541], [9.404, 6.467, 15.73], [5.485, 5.08, 15.072], [10.127, 7.355, 18.542], [1.46, 5.942, 17.924], [6.882, 9.139, 10.389], [5.534, 5.621, 16.103], [5.233, 9.361, 12.453], [8.785, 2.659, 16.446], [2.819, 4.331, 16.292], [4.222, 8.092, 14.885], [7.805, 9.061, 15.213], [8.143, 4.047, 14.689], [1.446, 9.964, 20.573], [0.336, 9.895, 18.304], [7.971, 8.841, 10.123], [5.448, 4.571, 14.036], [0.812, 9.457, 14.142], [10.028, 10.738, 16.031], [0.111, 6.226, 15.91], [4.56, 3.016, 16.885], [3.717, 3.933, 17.048]]}, "run_times": ["melt and quench of 2 cells with the learned potential PET-MAD, 64 runs (167 atoms): 2,798 to 6,594 s each on 4 vCPUs (AMD EPYC, Intel Xeon).", "r²SCAN relaxation, 121 runs (167 atoms): 194 to 1,022 s each on 16 vCPUs (AMD EPYC, Intel Xeon).", "HSE06 single point, 4 runs (167 atoms): 457 to 934 s each on 16 vCPUs (AMD EPYC, Intel Xeon)."]}